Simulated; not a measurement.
{"fragment": "Si", "formula": "Si", "face": "RhAl(110)", "about": "Part of a survey of atoms and small clusters of C, B, Si and P, some with N or O, which a precursor or co-reactant might leave in the thermal atomic layer deposition of RhAl on itself. The slab was cut from the crystal at rev-vdW-DF2's lattice (a = 2.990 Å), and is 6.4 Å thick, with its lowest 50% of atoms held and Al and Rh outermost. In rev-vdW-DF2 it had the lowest surface energy of 8 endings of 5 low-index faces that aren't polar, each in its smallest cell, at chemical potentials midway between those of the film's equilibria with its two neighbouring solids. In rev-vdW-DF2's tests of this slab with Cl, CO and an adatom, a finer k-mesh than the energies' moved an energy of adsorption by up to 0.04 eV (2.3%), a wider cell (where the site was the same) by 0.009 eV (0.5%), and more held layers by 0.06 eV (3.7%), where the percentages are of those energies' mean size.", "method": "Plane-wave PAW DFT. rev-vdW-DF2 made the structures and vibrations, from starts that learned potentials proposed, and r²SCAN+rVV10, optB88-vdW and RPBE are single points on those structures. optB88-vdW is close kin to rev-vdW-DF2, so their agreement shows little, and RPBE has no dispersion, so it binds large fragments too weakly. A star marks what is adsorbed. Each fragment is alone in its cell on a clean face, where a film that grows is crowded and rough. Energies are electronic, with no zero-point energy unless they say so. The slab is Al32Rh32, with its lowest 32 atoms held, in a cell of 1.01 nm² by 22.5 Å, with a dipole correction. Its k-mesh is 2×2 shifted for structures and 3×3 for energies, which are extrapolated from a Gaussian smearing of 0.2 eV. Each energy had a search for lower electronic states. rev-vdW-DF2's also tested for a magnet, and the other methods have spin only where it found one. Free molecules and solids were relaxed in rev-vdW-DF2 too, in cells and meshes of their own, and each method has one cutoff for them and the slab. Atoms count as bonded within 1.22 times the sum of their covalent radii plus 0.1 Å, and hollows of different stacking aren't told apart. Wavenumbers are with the slab held still, so by the reduced mass the stretch of a bond to one of its atoms is too low, by up to about half where that atom is much the lighter.", "search": "The learned potential PET-MAD relaxed 32 starts, which were made by docking it at random sites. Another learned potential relaxed 48 more starts. DFT relaxed 2 of the proposed structures.", "known_errors": ["Against 9 binding energies of H, O and small molecules on Ru, Rh and Ir, derived from measurements, the mean absolute error was 0.33 eV (29% of the mean size) in rev-vdW-DF2, 0.49 (43%) in r²SCAN+rVV10, 0.33 (29%) in optB88-vdW and 0.29 (25%) in RPBE. In rev-vdW-DF2, all of them were too strong. RPBE's error is mostly that of NH₃ and two alkanes, which it binds too weakly or not at all. In rev-vdW-DF2, 7 differences between them of over 0.2 eV (0.61 on average) were 25% off, and 100% had the right sign. So rev-vdW-DF2 missed our pass mark (0.2 eV and 25%, with differences under 50% off and 85% right in sign). Trends between faces are barely tested. No measured case had a halogen, a precursor or a large ligand, or was on Mo or a compound.", "No measured case had B, Si, P, a bare cluster or a C–C scission, and the error in an energy of formation grows with each atom.", "A random 75 early fragments were searched again, about three times as hard and from another seed. In rev-vdW-DF2 that found a state over 0.1 eV lower (3% of a mean formation energy) in 6 of them, by at most 0.8 eV. The larger ones among them had had about 50 to 65 starts on PET-MAD, where later ones have 112."], "formation_energy_eV": {"reaction": "SiH4(g) → Si* + 2 H2(g)", "rev-vdW-DF2": -0.46, "r²SCAN+rVV10": -0.41, "optB88-vdW": -0.34, "RPBE": -0.15, "range": "0.31 eV, 91% of their mean size (0.12 eV without RPBE)", "signs": "agree"}, "in_rev-vdW-DF2": {"bonded": "Si to 2 Al and 2 Rh", "bonds_to_the_slab_Å": {"Si1–Rh(s)": [2.3, 2.3], "Si1–Al(s)": [2.82, 2.82]}, "bader_charge_e": 0.48, "work_function_eV": {"clean": 5.05, "with_it": 4.95}, "d_band_centre_of_the_bonded_atoms_when_clean_eV": -1.61, "largest_move_of_a_slab_atom_Å": 0.13, "wavenumbers_cm-1": "124 240 310", "poses_and_their_eV_above_it_on_the_structures_mesh": [["Si to 2 Al and 2 Rh", 0.0], ["Si to 2 Al and 2 Rh", 0.4]], "structure_Å": "Si1 0.00 0.00 1.68; Al(s) -1.81 1.28 -0.07; Al(s) 1.81 -1.28 -0.07; Rh(s) 0.86 1.21 -0.07; Rh(s) -0.86 -1.21 -0.07"}, "run_times": ["a search for a fragment's poses with the learned potential PET-MAD (65 atoms): 40 s on 16 vCPUs (AMD EPYC).", "relaxations with a learned potential, and not DFT (65 atoms): 5 s on one shared H100.", "rev-vdW-DF2 relaxation of a slab, 3 runs (64 to 65 atoms): 21 to 31 s each on 16 vCPUs (AMD EPYC, Intel Xeon).", "rev-vdW-DF2 single point on a slab, with a search for lower electronic states, 3 runs (64 to 65 atoms): 12 to 515 s each on 16 vCPUs (AMD EPYC, Intel Xeon).", "r²SCAN+rVV10 single point on a slab, with a search for lower electronic states, 2 runs (64 to 65 atoms): 55 to 199 s each on 16 vCPUs (AMD EPYC, Intel Xeon).", "optB88-vdW single point on a slab, with a search for lower electronic states, 2 runs (64 to 65 atoms): 19 to 81 s each on 16 vCPUs (AMD EPYC, Intel Xeon).", "RPBE single point on a slab, with a search for lower electronic states, 2 runs (64 to 65 atoms): 16 to 87 s each on 16 vCPUs (AMD EPYC, Intel Xeon).", "rev-vdW-DF2 force constants of an adsorbate by finite differences in the DFT code (65 atoms): 62 s on 16 vCPUs (AMD EPYC)."]}